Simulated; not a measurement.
{"formula": "Ba3SnO", "space_group": "Imma", "property": "Mössbauer parameters", "of": {"nucleus": "119Sn"}, "method": {"name": "r²SCAN+rVV10", "program": "dft", "known_error": "In our tests its isomer shifts missed 27 measured ones by 0.12 mm/s on average, and its splittings were typically a quarter off, and too large for tin(II)."}, "notes": ["The parameters are for atoms at rest. Velocities are for the γ ray of 23.87 keV. The splitting has the sign of eQVzz, for the excited level's tabulated quadrupole moment Q of −132 mb (Stone, IAEA, INDC(NDS)-0833, 2021).", "The isomer shift is against CaSnO₃ or SnO₂, from the density at the nucleus by a straight line that is fitted to the measured shifts of 27 sites. How well it ranks similar crystals hasn't been tested.", "Spin–orbit coupling is left out, which can move the gradients at and beside Sn. In our tests it moved some heavy elements' by next to nothing, and Bi's in Bi₂Se₃ by over half."], "caution": "The crystal's structure or ground state is in some doubt; see the notes after the results.", "structure": {"cell": {"a": 7.686, "b": 10.868, "c": 7.695}, "sites": [["Ba", "4e", 0, 0.25, 0.0211], ["Ba", "8g", 0.25, 0.5106, 0.25], ["Sn", "4e", 0, 0.25, 0.5002], ["O", "4a", 0, 0, 0]], "relaxed_in": "r²SCAN+rVV10", "starting_structure": "a guess, made by putting other elements into another crystal's structure, and relaxing or resizing it with learned potentials"}, "values": {"sites": {"Sn": {"isomer_shift_mm_per_s": 1.83, "quadrupole_splitting_mm_per_s": 0.01, "Vzz_1e21_V_per_m2": -0.124, "asymmetry": 0.76, "Vzz_axis": "along a (towards a neighbouring Ba)"}}}, "ground_state": {"method": "r²SCAN+rVV10", "program": "dft", "energy_above_hull_meV_per_atom": 0, "magnetic_order": "none"}, "notes_on_the_results": {"notes": ["By Löwdin's projections, Sn's valence shell holds 1.38 s and 3.19 p electrons, of which the p orbital along the axis of Vzz holds 1.06 electrons, and the two across it 1.06 each on average. These counts move charge from anions to cations, so they compare only between sites with like neighbours, and to about 0.03 electron. In our tests an imbalance of under 0.2 electron followed the gradient poorly. In a few test crystals an s electron was worth about +3.6 mm/s of shift, and a p electron −0.4.", "The remaining notes are on the crystal's structure and ground state.", "The crystal's relaxation began in space group Pnma with 20 atoms in the primitive cell, and ended within 0.03 Å of the higher symmetry of space group Imma.", "The ground state's bands, in r²SCAN+rVV10, touch or overlap only slightly, and that functional can close a real gap."]}, "run_times": {"this_property": ["r²SCAN+rVV10 single point with electric field gradients, 2 runs (10 atoms): 15 s (576 k-points) and 25 s (11×11×11 k-mesh) on 16 vCPUs (AMD EPYC).", "r²SCAN+rVV10 single point (10 atoms, 300 k-points): 11 s on 16 vCPUs (AMD EPYC).", "Together these used 14 vCPU-minutes."]}}